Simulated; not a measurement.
{"series": "Guests making the same hops into vacancies of amorphous Ta₇₅Si₂₅, in which only the guest changes", "guest": "Mo", "host": "amorphous Ta₇₅Si₂₅", "what": "One Mo atom on a site of Ta, hopping into a vacancy of that site's element beside it. A real glass needn't diffuse by vacancies, which can close up, above all when it's warm.", "method": "Plane-wave PAW DFT in our DFT code, in neutral cells at the host's own lattice, with a Gaussian smearing of 0.1 eV and no vibrational terms. r²SCAN relaxed the atoms to about 0.025 eV/Å, and ran climbing-image elastic bands to 0.06, at the one k-point (¼, ¼, ¼) and without the program's default test that a top has only one unstable direction. Its energies are single points with a search for lower electronic states, on a shifted 2×2×2 mesh, with a smooth cutoff centred on 510 eV, and are extrapolated to no smearing. PBEsol and RPBE have the same structures, scaled to the host's volume in that functional, with no relaxation or search of their own, so a very low barrier can come out negative. They start from r²SCAN's state, or for a foreign guest from V to Ni afresh, with a moment on it.", "search": "The learned potential PET-MAD-S 1.6 tried 24 random vacancies, each with up to three of its nearest like atoms. 19 stayed open at both ends of a hop with a barrier, and each took its easiest such hop. r²SCAN ran 12 of them for the host's own atom, and these are among those that it confirmed. So they aren't a fair sample of all its sites, and probably favour that atom over a guest. A guest starts from that atom's band. The potential also relaxed three bowed paths for it, and r²SCAN ran the lowest that went another way, if that was about as low. Other neighbours' hops, and the vacancy's way back round the guest, weren't tried.", "definitions": "The substitution energy is that of exchanging a host atom for the guest, with both elements as reservoirs. It and the binding count from any lower state to which the host relaxed once its atom was put back (host_settled_by_eV). A vacancy's formation energy is against its own element too. The binding is positive where the guest makes the vacancy cheaper to form. The barrier is the path's top over its start. The activation over the host's own atom is the guest's barrier, less that atom's on the same hop and less the binding. An element's reference is its crystal, relaxed in each functional: body-centred cubic Mo; body-centred cubic Ta. A rate is (kT/h) exp(−barrier/kT), with that prefactor assumed, for a guest that is already at the start. It ignores the hop back, and so is no rate of diffusion. Neighbours lie within 0.45 Å of the sum of the two covalent radii. Charges and volumes are Bader's, and are null where the program warned of unstable basins at or beside the guest, and for Be, whose charges proved erratic. Moments are Hirshfeld's, and in a host that is otherwise no magnet a small one on the cell alone may be an artefact. atoms_near lists those within 3.6 Å of the guest, by their x, y and z from it in Å. band is at the one k-point, and gives each image's distance of the guest from its start in Å, and its energy in eV. Of the other bands, an unfinished one was usually stopped as too high, so its top is no saddle, and one to no well ends under 0.05 eV below its top. band's_warnings are the program's own codes. estimated_change_at_a_relaxed_volume_eV comes from the pressures and the bulk modulus, and isn't included in any value.", "lab_check": "This sort of host hasn't been checked. In metallic glasses, changes between guests in the main method's mean activation over the host's own atom missed those in measured activation energies of diffusion by 105% of their size.", "known_errors": "Sites differ, and one guest's barriers in one host scatter by a median 60% of their mean. A missed path leaves a barrier too high. Twice as many bowed paths from another seed moved 48 barriers by a mean of 0.000 eV (0.0% of their mean size). Going from the one k-point to the mesh moved 1309 barriers of voids and vacancies by a mean of 0.05 eV (5% of their mean size), and a 3×3×3 mesh then moved 16 voids' barriers by a mean of 0.02 eV (1% of their mean size). VASP's r²SCAN, on the same structures, differed from 23 barriers by a mean of 0.005 eV (0.5% of their mean size). The test of a top's order left 13 voids' barriers unchanged, 12 of them in metallic glasses. Three more, in trial cells of nitrides, gave no comparison, as the repeat found a lower start. No larger cell was tried.", "the_host": {"cells": "3 periodic cells with no surface, chosen from four or five for a low energy and no strong Bragg peak, though so small a cell can be partly ordered or demixed. Learned potentials quenched them from the melt (NEP89, under 1 GPa, at about 4 and 60 K/ps). The learned PET-MAD-S 1.6 annealed each briefly and kept whichever of 770 or more local disturbances, swaps of unlike atoms among them, lowered it, and r²SCAN relaxed it to about zero stress. Such a glass can still settle further, and a deposited film can be more porous, less pure or crystalline.", "atoms_in_a_cell": {"Si": 25, "Ta": 75}, "in_r²SCAN_without_spin": {"density_g_cm3": 13.92, "one_cell's_rough_bulk_modulus_GPa": 210, "states_at_the_Fermi_level_per_eV_and_atom": 0.59, "mean_Bader_charges_e": {"Si": -1.31, "Ta": 0.44}}}, "over_the_hops": {"on_Ta_sites": {"substitution_energy_eV": {"count": 4, "mean": {"r²SCAN": -0.12, "PBEsol": -0.14, "RPBE": -0.13}, "r²SCAN's_range": [-0.32, 0.12], "r²SCAN's_standard_error": 0.09, "methods'_agreement_beyond_0.05_eV": {"on_each_member's_sign": {"agree": 4, "disagree": 0}, "on_each_pair's_order": {"agree": 6, "disagree": 0}}}, "binding_to_the_vacancy_eV": {"count": 4, "mean": {"r²SCAN": -0.07, "PBEsol": -0.07, "RPBE": -0.06}, "r²SCAN's_range": [-0.27, 0.07], "r²SCAN's_standard_error": 0.08, "methods'_agreement_beyond_0.05_eV": {"on_each_member's_sign": {"agree": 3, "disagree": 0, "too_close_to_tell": 1}, "on_each_pair's_order": {"agree": 5, "disagree": 0, "too_close_to_tell": 1}}}, "barrier_eV": {"count": 4, "mean": {"r²SCAN": 0.83, "PBEsol": 0.72, "RPBE": 0.77}, "r²SCAN's_range": [0.45, 1.06], "r²SCAN's_standard_error": 0.15, "methods'_agreement_beyond_0.05_eV": {"on_each_member's_sign": {"agree": 4, "disagree": 0}, "on_each_pair's_order": {"agree": 5, "disagree": 0, "too_close_to_tell": 1}}}, "activation_over_the_host's_own_atom_eV": {"count": 4, "mean": {"r²SCAN": 0.42, "PBEsol": 0.39, "RPBE": 0.38}, "r²SCAN's_range": [0.27, 0.64], "r²SCAN's_standard_error": 0.08, "methods'_agreement_beyond_0.05_eV": {"on_each_member's_sign": {"agree": 4, "disagree": 0}, "on_each_pair's_order": {"agree": 5, "disagree": 0, "too_close_to_tell": 1}}}}}, "hops": [{"hop": 1, "cell": 1, "between_sites_of": "Ta", "barrier_eV": {"r²SCAN": 0.45, "PBEsol": 0.38, "RPBE": 0.46}, "end_over_start_eV": {"r²SCAN": -0.16, "PBEsol": -0.26, "RPBE": -0.13}, "substitution_energy_eV": {"r²SCAN": -0.2, "PBEsol": -0.24, "RPBE": -0.22}, "binding_to_the_vacancy_eV": {"r²SCAN": -0.27, "PBEsol": -0.31, "RPBE": -0.24}, "activation_over_the_host's_own_atom_eV": {"r²SCAN": 0.64, "PBEsol": 0.66, "RPBE": 0.62}, "barrier_of_the_host's_own_atom_eV": {"r²SCAN": 0.08, "PBEsol": 0.02, "RPBE": 0.08}, "vacancy's_formation_energy_with_no_guest_eV": {"r²SCAN": 2.82, "PBEsol": 2.83, "RPBE": 2.61}, "log10_of_the_hop's_rate_per_s": {"100 °C": {"r²SCAN": 6.8, "PBEsol": 7.8, "RPBE": 6.7, "spread": 1.1}, "400 °C": {"r²SCAN": 9.8, "PBEsol": 10.3, "RPBE": 9.7, "spread": 0.6}}, "in_r²SCAN": {"with_no_vacancy": {"distance_from_the_site_Å": 0.1, "neighbours": {"Si": {"count": 2, "shortest_Å": 2.51, "mean_Å": 2.52}, "Ta": {"count": 10, "shortest_Å": 2.61, "mean_Å": 2.91}}, "charge_e": -0.46, "volume_Å³": 17.3, "moment_μB": 0.0}, "at_the_start": {"neighbours": {"Si": {"count": 2, "shortest_Å": 2.49, "mean_Å": 2.53}, "Ta": {"count": 9, "shortest_Å": 2.64, "mean_Å": 2.96}}, "charge_e": -0.31, "volume_Å³": 18.8, "moment_μB": 0.0, "atoms_near": "Si -0.69 -1.76 -1.61; Si -1.60 2.00 0.18; Ta -1.81 0.15 1.92; Ta 1.37 0.10 -2.27; Ta 0.69 2.57 -1.07; Ta -1.19 -2.48 0.93; Ta 2.65 1.08 0.71; Ta 0.40 1.93 2.29; Ta -1.62 0.62 -2.50; Ta 0.80 -1.42 2.81; Ta -3.26 -0.46 -0.48"}, "at_the_top": {"neighbours": {"Si": {"count": 2, "shortest_Å": 2.7, "mean_Å": 2.72}, "Ta": {"count": 8, "shortest_Å": 2.7, "mean_Å": 3.08}}, "charge_e": -0.09, "volume_Å³": 19.8, "moment_μB": 0.0, "atoms_near": "Si -1.76 -0.64 -1.94; Ta -0.35 -0.47 2.64; Si 2.44 -0.05 -1.24; Ta 1.60 2.19 0.42; Ta 0.30 1.13 -2.52; Ta -2.36 -1.44 0.50; Ta 2.88 -0.10 1.39; Si 1.54 -2.12 1.97; Ta -2.76 1.02 1.51; Ta -0.71 2.87 1.91"}, "moving_most_across_the_top": "the guest", "at_the_end": {"neighbours": {"Si": {"count": 4, "shortest_Å": 2.56, "mean_Å": 2.75}, "Ta": {"count": 10, "shortest_Å": 2.77, "mean_Å": 3.14}}, "charge_e": 0.03, "volume_Å³": 18.1, "moment_μB": 0.0}, "jump_Å": 2.76, "neighbours_left_behind": 6, "other_atoms_that_moved_over_1_Å": [], "band": [[0.0, 0.0], [0.5, 0.29], [1.1, 0.35], [1.5, 0.43], [2.1, 0.06], [2.5, -0.21], [2.8, -0.24]], "moved_with_spin": false, "rise_in_the_cell's_pressure_from_start_to_top_GPa": -0.46, "estimated_change_at_a_relaxed_volume_eV": {"barrier": -0.02}}}, {"hop": 2, "cell": 1, "between_sites_of": "Ta", "barrier_eV": {"r²SCAN": 1.06, "PBEsol": 0.95, "RPBE": 0.95}, "end_over_start_eV": {"r²SCAN": -0.48, "PBEsol": -0.63, "RPBE": -0.43}, "substitution_energy_eV": {"r²SCAN": 0.12, "PBEsol": 0.08, "RPBE": 0.1}, "binding_to_the_vacancy_eV": {"r²SCAN": 0.06, "PBEsol": 0.08, "RPBE": 0.05}, "activation_over_the_host's_own_atom_eV": {"r²SCAN": 0.38, "PBEsol": 0.37, "RPBE": 0.35}, "barrier_of_the_host's_own_atom_eV": {"r²SCAN": 0.61, "PBEsol": 0.51, "RPBE": 0.55}, "vacancy's_formation_energy_with_no_guest_eV": {"r²SCAN": 3.33, "PBEsol": 3.31, "RPBE": 3.03}, "log10_of_the_hop's_rate_per_s": {"100 °C": {"r²SCAN": -1.4, "PBEsol": 0.1, "RPBE": 0.1, "spread": 1.5}, "400 °C": {"r²SCAN": 5.2, "PBEsol": 6.1, "RPBE": 6.0, "spread": 0.9}}, "in_r²SCAN": {"with_no_vacancy": {"distance_from_the_site_Å": 0.0, "neighbours": {"Si": {"count": 3, "shortest_Å": 2.46, "mean_Å": 2.52}, "Ta": {"count": 11, "shortest_Å": 2.71, "mean_Å": 3.15}}, "charge_e": -0.11, "volume_Å³": 17.4, "moment_μB": 0.0}, "at_the_start": {"neighbours": {"Si": {"count": 3, "shortest_Å": 2.43, "mean_Å": 2.52}, "Ta": {"count": 10, "shortest_Å": 2.68, "mean_Å": 3.17}}, "charge_e": -0.15, "volume_Å³": 18.4, "moment_μB": 0.0, "atoms_near": "Si 2.07 0.42 1.20; Si -1.86 1.53 0.55; Si -1.21 -0.50 -2.32; Ta 0.65 -2.18 -1.42; Ta -1.66 -0.47 2.34; Ta 1.03 -1.91 1.94; Ta -2.78 -0.94 -0.24; Ta 0.10 2.46 1.89; Ta 2.34 1.81 -1.10; Ta -0.20 3.18 -1.20; Ta -1.05 -3.24 0.60; Ta 3.21 -0.68 -1.33"}, "at_the_top": {"neighbours": {"Si": {"count": 3, "shortest_Å": 2.47, "mean_Å": 2.78}, "Ta": {"count": 8, "shortest_Å": 2.61, "mean_Å": 3.14}}, "charge_e": -0.01, "volume_Å³": 19.0, "moment_μB": 0.0, "atoms_near": "Si -1.83 -1.45 -0.82; Ta 2.16 1.29 0.69; Ta -0.56 2.65 0.36; Ta 0.25 -2.74 0.30; Si -1.90 0.66 1.99; Si -1.38 1.76 -2.05; Ta -2.94 0.90 -0.29; Si 1.44 -0.35 2.73; Ta 2.86 -1.32 0.34; Ta 1.25 2.30 -2.30; Ta -0.43 -2.45 -2.58"}, "moving_most_across_the_top": "the guest", "at_the_end": {"neighbours": {"Si": {"count": 3, "shortest_Å": 2.52, "mean_Å": 2.66}, "Ta": {"count": 10, "shortest_Å": 2.76, "mean_Å": 3.11}}, "charge_e": -0.1, "volume_Å³": 18.3, "moment_μB": 0.0}, "jump_Å": 3.02, "neighbours_left_behind": 7, "other_atoms_that_moved_over_1_Å": [], "band": [[0.0, 0.0], [0.3, 0.11], [0.7, 0.35], [1.3, 0.72], [1.8, 0.97], [2.6, 0.17], [3.0, -0.43], [3.0, -0.55]], "moved_with_spin": false, "rise_in_the_cell's_pressure_from_start_to_top_GPa": -0.11, "estimated_change_at_a_relaxed_volume_eV": {"barrier": -0.01}}}, {"hop": 3, "cell": 2, "between_sites_of": "Ta", "barrier_eV": {"r²SCAN": 0.75, "PBEsol": 0.56, "RPBE": 0.71}, "end_over_start_eV": {"r²SCAN": -1.24, "PBEsol": -1.38, "RPBE": -1.22}, "substitution_energy_eV": {"r²SCAN": -0.32, "PBEsol": -0.31, "RPBE": -0.32}, "binding_to_the_vacancy_eV": {"r²SCAN": 0.07, "PBEsol": 0.04, "RPBE": 0.07}, "activation_over_the_host's_own_atom_eV": {"r²SCAN": 0.27, "PBEsol": 0.2, "RPBE": 0.23}, "barrier_of_the_host's_own_atom_eV": {"r²SCAN": 0.41, "PBEsol": 0.32, "RPBE": 0.41}, "vacancy's_formation_energy_with_no_guest_eV": {"r²SCAN": 3.22, "PBEsol": 3.25, "RPBE": 3.02}, "log10_of_the_hop's_rate_per_s": {"100 °C": {"r²SCAN": 2.7, "PBEsol": 5.3, "RPBE": 3.4, "spread": 2.6}, "400 °C": {"r²SCAN": 7.5, "PBEsol": 9.0, "RPBE": 7.9, "spread": 1.5}}, "in_r²SCAN": {"with_no_vacancy": {"distance_from_the_site_Å": 0.0, "neighbours": {"Si": {"count": 1, "shortest_Å": 2.42, "mean_Å": 2.42}, "Ta": {"count": 12, "shortest_Å": 2.55, "mean_Å": 3.0}}, "charge_e": -0.63, "volume_Å³": 17.9, "moment_μB": 0.0}, "at_the_start": {"neighbours": {"Si": {"count": 1, "shortest_Å": 2.41, "mean_Å": 2.41}, "Ta": {"count": 11, "shortest_Å": 2.58, "mean_Å": 3.0}}, "charge_e": -0.67, "volume_Å³": 19.5, "moment_μB": 0.0, "atoms_near": "Si -1.05 -0.61 -2.09; Ta 1.39 0.89 1.98; Ta 1.76 -1.97 0.29; Ta 1.40 0.05 -2.32; Ta -1.49 -0.26 2.35; Ta -1.40 -2.48 0.09; Ta 1.54 2.45 -0.30; Ta -1.42 2.09 -1.51; Ta -2.99 -0.32 -0.36; Ta 3.38 0.21 -0.37; Ta 0.50 -2.72 -2.08"}, "at_the_top": {"neighbours": {"Si": {"count": 1, "shortest_Å": 2.82, "mean_Å": 2.82}, "Ta": {"count": 9, "shortest_Å": 2.5, "mean_Å": 3.1}}, "charge_e": -0.19, "volume_Å³": 19.6, "moment_μB": 0.0, "atoms_near": "Ta 2.11 -0.46 1.27; Ta -0.76 1.03 -2.25; Ta -0.81 -1.60 1.96; Si -0.14 -1.68 -2.25; Ta 2.38 1.38 -0.88; Ta -2.38 -1.52 -1.01; Si 0.55 0.18 3.13; Si -2.94 -0.29 1.22; Ta 1.31 2.46 1.96; Ta -1.68 1.30 2.84; Si -2.08 2.85 -0.57"}, "moving_most_across_the_top": "the guest", "at_the_end": {"neighbours": {"Si": {"count": 3, "shortest_Å": 2.59, "mean_Å": 2.73}, "Ta": {"count": 11, "shortest_Å": 2.67, "mean_Å": 3.13}}, "charge_e": -0.12, "volume_Å³": 18.4, "moment_μB": 0.0}, "jump_Å": 2.88, "neighbours_left_behind": 7, "other_atoms_that_moved_over_1_Å": [], "band": [[0.0, 0.0], [0.4, 0.39], [1.0, 0.68], [1.5, 0.73], [2.2, -0.14], [2.7, -1.07], [2.9, -1.3]], "moved_with_spin": false, "rise_in_the_cell's_pressure_from_start_to_top_GPa": -0.57, "estimated_change_at_a_relaxed_volume_eV": {"barrier": -0.04}}}, {"hop": 4, "cell": 3, "between_sites_of": "Ta", "barrier_eV": {"r²SCAN": 1.06, "PBEsol": 1.0, "RPBE": 0.98}, "end_over_start_eV": {"r²SCAN": 0.3, "PBEsol": 0.3, "RPBE": 0.27}, "substitution_energy_eV": {"r²SCAN": -0.09, "PBEsol": -0.11, "RPBE": -0.1}, "binding_to_the_vacancy_eV": {"r²SCAN": -0.13, "PBEsol": -0.1, "RPBE": -0.12}, "activation_over_the_host's_own_atom_eV": {"r²SCAN": 0.36, "PBEsol": 0.34, "RPBE": 0.32}, "barrier_of_the_host's_own_atom_eV": {"r²SCAN": 0.83, "PBEsol": 0.76, "RPBE": 0.78}, "vacancy's_formation_energy_with_no_guest_eV": {"r²SCAN": 1.88, "PBEsol": 1.84, "RPBE": 1.73}, "log10_of_the_hop's_rate_per_s": {"100 °C": {"r²SCAN": -1.5, "PBEsol": -0.6, "RPBE": -0.4, "spread": 1.1}, "400 °C": {"r²SCAN": 5.2, "PBEsol": 5.7, "RPBE": 5.8, "spread": 0.6}}, "in_r²SCAN": {"with_no_vacancy": {"distance_from_the_site_Å": 0.0, "neighbours": {"Si": {"count": 4, "shortest_Å": 2.42, "mean_Å": 2.62}, "Ta": {"count": 10, "shortest_Å": 2.59, "mean_Å": 3.06}}, "charge_e": -0.13, "volume_Å³": 16.4, "moment_μB": 0.0}, "at_the_start": {"neighbours": {"Si": {"count": 4, "shortest_Å": 2.4, "mean_Å": 2.63}, "Ta": {"count": 10, "shortest_Å": 2.67, "mean_Å": 3.14}}, "charge_e": -0.05, "volume_Å³": 17.2, "moment_μB": 0.0, "atoms_near": "Si -0.31 -0.97 2.18; Si -0.34 -0.93 -2.37; Ta 1.08 2.40 0.46; Si 2.69 0.21 0.04; Si -0.59 2.34 -1.50; Ta -2.64 -0.71 0.96; Ta 1.72 1.04 -2.24; Ta -1.88 2.21 0.86; Ta 2.03 -1.73 -1.54; Ta -2.66 0.31 -1.55; Ta 1.87 -2.16 1.50; Ta 2.05 0.51 2.58; Ta -0.07 -3.40 -0.51"}, "at_the_top": {"neighbours": {"Si": {"count": 3, "shortest_Å": 2.43, "mean_Å": 2.64}, "Ta": {"count": 9, "shortest_Å": 2.65, "mean_Å": 3.16}}, "charge_e": -0.13, "volume_Å³": 18.6, "moment_μB": 0.0, "atoms_near": "Si -0.12 0.31 2.41; Si -0.25 0.29 -2.42; Ta 2.14 -0.75 -1.38; Ta -2.53 0.29 1.15; Ta 1.98 -1.19 1.75; Ta 0.32 -2.88 -0.18; Si 2.78 1.22 0.19; Ta -2.52 1.32 -1.38; Ta 1.81 2.06 -2.03; Ta -2.35 -1.41 -2.09; Ta -0.55 -2.28 2.67; Ta 1.12 3.35 0.61"}, "moving_most_across_the_top": "the guest", "at_the_end": {"neighbours": {"Si": {"count": 2, "shortest_Å": 2.61, "mean_Å": 2.73}, "Ta": {"count": 11, "shortest_Å": 2.58, "mean_Å": 3.1}}, "charge_e": -0.14, "volume_Å³": 18.3, "moment_μB": 0.0}, "jump_Å": 2.61, "neighbours_left_behind": 7, "other_atoms_that_moved_over_1_Å": ["Ta 1.1"], "band": [[0.0, 0.0], [0.0, 0.05], [0.4, 0.44], [1.1, 1.05], [1.6, 0.69], [1.9, 0.67], [2.4, 0.46], [2.6, 0.25]], "moved_with_spin": false, "rise_in_the_cell's_pressure_from_start_to_top_GPa": 0.07, "estimated_change_at_a_relaxed_volume_eV": {"barrier": 0.01}}}], "run_times": ["r²SCAN relaxations and elastic bands in our DFT code, for a hop into a vacancy, 6 runs (99 atoms): 36 to 43 s each on one H200.", "searches for lower electronic states, and single points in r²SCAN, PBEsol and RPBE, in our DFT code, 14 runs (99 to 100 atoms): 44 to 145 s each on one H200.", "a search for paths on the learned potential PET-MAD-S 1.6, 4 runs (99 atoms): 308 to 465 s each on 4 vCPUs (Intel Xeon).", "r²SCAN relaxations and elastic bands in our DFT code, for a hop into a vacancy, 2 runs (99 atoms): 38 to 42 s each on one H100.", "r²SCAN relaxations in our DFT code, of a guest on the host's site, 4 runs (100 atoms): 219 to 248 s each on 8 vCPUs (AMD EPYC).", "r²SCAN relaxation of an element's crystal in our DFT code, 2 runs (1 atoms): 9 to 11 s each on 8 vCPUs (AMD EPYC).", "PBEsol relaxation of an element's crystal in our DFT code, 2 runs (1 atoms): 7 to 8 s each on 8 vCPUs (AMD EPYC).", "RPBE relaxation of an element's crystal in our DFT code, 2 runs (1 atoms): 6 to 9 s each on 8 vCPUs (AMD EPYC).", "searches for lower electronic states, and single points in r²SCAN, PBEsol and RPBE, in our DFT code (100 atoms): 52 s on one H100."]}